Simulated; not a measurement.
{"formula": "Sc5Si2Te", "space_group": "I4/mcm", "property": "surface energy and work function", "of": {"face": "(0 0 1)", "terminations": ["Te, with 2 Sc at 1.43 Å beneath it as cut", "2 Sc, with ScSi2 at 1.83 Å beneath it as cut"]}, "method": {"name": "r²SCAN on a slab", "program": "dft", "known_error": "In our r²SCAN tests on four faces of Fe and Ni, work functions were 0.25 to 1.0 eV too low, and Fe's mean surface energy matched measurement; other magnets' are untested."}, "notes": ["The slab was started in the crystal's magnetic order, and no other was tried at the face.", "The surface stress is rough: in our test on one face of a metal, it went from 0.8 to 1.9 N/m with the mesh and the thickness.", "The moments are sizes, for each element's outermost atoms, however deep those lie. Each is within a sphere whose radius is about 0.4 of its atom's shortest bond, so a change in that bond at the face changes the value by that alone.", "The cut breaks 23.6 Sc–Sc (3.33 to 3.69 Å) and 19.7 Sc–Te (3.02 to 3.25 Å) bonds per nm², for the two new faces together.", "The slab's two sides differ, so its energy and stress are their means, and any pair of numbers is in the order of the terminations.", "The slab is bare and stoichiometric. A learned potential (PET-OMat) chose its cut and starting positions, from which r²SCAN relaxed it, with its middle held. A reconstruction may have been missed, and no other thickness was tried.", "The values leave out spin–orbit coupling.", "The remaining notes are on the crystal's structure and ground state.", "r²SCAN can give a metal moments that are too large, or that the real one lacks, and can choose the wrong order."], "values": {"mean_surface_energy_J_per_m2": 0.77, "work_function_eV": [3.82, 3.42], "mean_tensile_surface_stress_averaged_over_directions_N_per_m": 0.7, "outer_atoms_move_out_from_slab_middle_A": [{"Te": -0.14}, {"Sc": -0.04}], "moment_within_spheres_of_topmost_atoms_μB": [{"Sc": 0.23}, {"Sc": 0.24}], "their_moment_within_spheres_in_the_crystal_μB": [{"Sc": 0.31}, {"Sc": 0.31}]}, "structure": {"cell": {"a": 7.129, "c": 13.013}, "sites": [["Sc", "4c", 0, 0, 0], ["Sc", "16l", 0.1642, 0.6642, 0.1405], ["Si", "8h", 0.3683, 0.8683, 0], ["Te", "4a", 0, 0, 0.25]], "relaxed_in": "r²SCAN", "starting_structure": "a calculated one from the Alexandria database", "slab": {"atoms": 32, "thickness_A": 13.0, "surface_cell": {"a": 7.13, "b": 7.13, "gamma": 90.0}}}, "ground_state": {"method": "r²SCAN", "program": "dft", "energy_above_hull_meV_per_atom": 46, "magnetic_order": "ferromagnetic"}, "notes_on_the_results": {"notes": ["Another cut of this face gives 0.77 J/m²."]}, "run_times": {"this_property": ["The learned potential PET-OMat, first guess at the structure, which DFT may not use (16 atoms): 9 s on 4 vCPUs (Intel Xeon).", "The learned potential PET-OMat, screening and relaxations of candidate slabs, 3 runs (at most 96 atoms): from 54 s (1 face) to 2.6 min (13 faces) on 16 vCPUs (Intel Xeon), summing to 4.5 min.", "r²SCAN relaxation in a fixed cell, 6 runs (spin-polarised, cell with vacuum): from 68 s (32 atoms, 36 k-points, 5 steps) to 14 min (64 atoms, 15 k-points, 6 steps) on 16 vCPUs, summing to 34 min.", "r²SCAN single point, 11 runs (spin-polarised): from 73 s (16 atoms, 637 k-points) to 9.1 min (64 atoms, 35 k-points, cell with vacuum) on 16 vCPUs (AMD EPYC), summing to 45 min.", "Together these used 22 vCPU-hours.", "These runs were for 6 cuts of its faces together."]}}